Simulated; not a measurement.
{"formula": "CaAgZn2Ga2", "space_group": "P-3m1", "property": "orbital make-up of the electronic states", "method": {"name": "r²SCAN, with Löwdin's projections of the states", "program": "our DFT code", "known_error": "In our tests on 61 crystals, our DFT code and VASP agreed within 0.05 eV on a centre and 1 point on a share nine times in ten, but another choice of orbitals often changes a share by 10 to 60% of itself, and typically moves a centre by 0.1 eV, or by 0.3 for an early metal's d and 0.7 for a metal's p."}, "notes": ["Our DFT code projects the states on free atoms' orbitals, made orthogonal by Löwdin's method, and our own script averages over energy, so counts and shares are approximate.", "A shell's centre is the mean energy of the middle 80% of its filled states, over all its element's atoms, and its marks are the means around their 10% and 90% points. Its count includes its share of the bonds, so a formally empty shell has one too.", "In our tests against measurement (in arXiv:1505.05245 and arXiv:2007.11150), r²SCAN put the d states of Zn and Cd 1.6 to 3.2 eV too high.", "Energies are from the Fermi level, and states are counted down to −12 eV, or −17 for Zn 3d, Ga 4s and Ga 4p. A shell may have gaps between its marks, so its centre is a mean and needn't be a level. Weight in a distant band can pull a mark far out, and the centre too.", "Densities of states are of both spins, and are converged to about 5%, except beside narrow peaks and in dips. Those at the Fermi level are averaged over about 0.1 eV, so beside a steep edge they take in its tail.", "The rest of the states lies in shells that aren't named, such as most elements' outer s, or in no orbital, as between the atoms. Most metals' empty p shells aren't projected on, so their neighbours' counts and shares take in part of that weight.", "The empty d shell of Ca is projected on for the shares, and not for the counts.", "The d shell of Ca is wide enough to take in part of the neighbours' states, so its weight at the Fermi level can be too high."], "values": {"filled_shells": {"Ag 4d": {"electrons_per_atom": 9.8, "centre_eV": -5.32, "lower_mark_eV": -6.5, "upper_mark_eV": -4.1}, "Zn 3d": {"electrons_per_atom": 10.0, "centre_eV": -7.74, "lower_mark_eV": -8.1, "upper_mark_eV": -7.3}, "Ga 4s": {"electrons_per_atom": 1.6, "centre_eV": -6.43, "lower_mark_eV": -9.1, "upper_mark_eV": -2.2}, "Ga 4p": {"electrons_per_atom": 3.1, "centre_eV": -2.72, "lower_mark_eV": -6.8, "upper_mark_eV": -0.5}}, "states_at_the_fermi_level_per_eV_per_atom": 0.32, "mean_states_per_eV_per_atom_in_ranges_from_the_fermi_level": {"−1.5 to 0 eV": 0.34, "−0.3 to 0 eV": 0.33, "0 to 0.3 eV": 0.32, "0 to 1.5 eV": 0.32}, "shares_at_the_fermi_level_percent": {"Ga 4p": 50, "Ca 3d": 24, "Ga 4s": 3, "Ag 4d": 3, "Zn 3d": 1, "the rest": 18}, "states_at_the_fermi_level_per_eV_per_atom_of_its_element": {"Ca 3d": 0.46, "Ag 4d": 0.057, "Zn 3d": 0.012, "Ga 4s": 0.032, "Ga 4p": 0.48}}, "structure": {"cell": {"a": 4.322, "c": 6.987}, "sites": [["Ca", "1a", 0, 0, 0], ["Ag", "1b", 0, 0, 0.5], ["Zn", "2d", "1/3", "2/3", 0.3103], ["Ga", "2d", "1/3", "2/3", 0.7201]], "relaxed_in": "r²SCAN", "starting_structure": "a calculated one from the Alexandria database"}, "ground_state": {"method": "r²SCAN", "program": "our DFT code", "energy_above_hull_meV_per_atom": 89, "magnetic_order": "none"}, "notes_on_the_results": {"notes": ["Within 1.5 eV of the Fermi level the density of states, per eV and atom and averaged over about 0.1 eV, is highest (0.40) at +0.85 eV. Within 1.5 eV of the Fermi level it is lowest (0.27) at +1.35 eV."]}, "run_times": {"this_property": ["Our DFT code, r²SCAN single point with density of states, 2 runs (6 atoms, 500 k-points, 3,240-point k-mesh for the density of states): 12 to 13 s each on 16 vCPUs (AMD EPYC).", "Of these, the runs added for the analysis of the shells (methods run: r²SCAN) used 3.5 vCPU-minutes.", "Of these, the runs added for the analysis of the Fermi level (methods run: r²SCAN) used 3.2 vCPU-minutes.", "A calculation may also rest on runs that weren't added for it."]}}